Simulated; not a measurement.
{"formula": "Na2HoBiS4", "space_group": "P2/m", "property": "orbital make-up of the electronic states", "method": {"name": "r²SCAN, with Löwdin's projections of the states", "program": "our DFT code", "known_error": "In our tests on 61 crystals, our DFT code and VASP agreed within 0.05 eV on a centre and 1 point on a share nine times in ten, but another choice of orbitals often changes a share by 10 to 60% of itself, and typically moves a centre by 0.1 eV, or by 0.3 for an early metal's d and 0.7 for a metal's p."}, "notes": ["Our DFT code projects the states on free atoms' orbitals, made orthogonal by Löwdin's method, and our own script averages over energy, so counts and shares are approximate.", "A shell's centre is the mean energy of the middle 80% of its filled states, over all its element's atoms, and its marks are the means around their 10% and 90% points. Its count includes its share of the bonds, so a formally empty shell has one too.", "Energies are from the valence-band top, and states are counted down to −17 eV. A shell may have gaps between its marks, so its centre is a mean and needn't be a level. Weight in a distant band can pull a mark far out, and the centre too.", "The shares of the highest filled and the lowest empty state are means over any states that are degenerate with them. Those within 0.3 eV can differ, since a flatter band nearby can outweigh that state.", "The rest of the states lies in shells that aren't named, such as most elements' outer s, or in no orbital, as between the atoms. Most metals' empty p shells aren't projected on, so their neighbours' counts and shares take in part of that weight.", "The d shell of Ho is wide enough to take in part of the neighbours' states, so its weight in the filled states can be too high.", "These states are calculated without spin–orbit coupling, which would split Bi 6p.", "The remaining notes are on the crystal's structure and ground state.", "Ho is calculated as trivalent, with its 4f electrons held in the core, so their moment and levels are left out. Its PAW file is pslibrary's, regenerated with an added f projector that was set by agreement with VASP.", "Without spin–orbit coupling, the gap in r²SCAN of a compound of Pb, Bi or Po can be far wider than the real one, as it is in PbTe and Bi₂Te₃.", "With spin–orbit coupling a gap in r²SCAN is usually too narrow, so it needn't be nearer the real one than the gap without.", "The ground state's values with spin–orbit coupling are our DFT code's without it, plus the changes that VASP finds in r²SCAN, since our DFT code can't add it with our PAW files that hold 4f electrons in the core."], "caution": "The crystal's structure or ground state is in some doubt; see the notes after the results.", "structure": {"cell": {"a": 6.963, "b": 3.994, "c": 7.045, "beta": 109.08}, "sites": [["Na", "1a", 0, 0, 0], ["Na", "1e", 0.5, 0.5, 0], ["Ho", "1f", 0, 0.5, 0.5], ["Bi", "1g", 0.5, 0, 0.5], ["S", "2m", 0.2357, 0, 0.7287], ["S", "2n", 0.2462, 0.5, 0.265]], "relaxed_in": "r²SCAN", "starting_structure": "a calculated one from the Alexandria database"}, "values": {"filled_shells": {"Ho 5d": {"electrons_per_atom": 1.8, "centre_eV": null, "lower_mark_eV": null, "upper_mark_eV": -1.2}, "Bi 6s": {"electrons_per_atom": 2.0, "centre_eV": -9.58, "lower_mark_eV": -13.2, "upper_mark_eV": -1.8}, "Bi 6p": {"electrons_per_atom": 2.1, "centre_eV": null, "lower_mark_eV": null, "upper_mark_eV": -2.3}, "S 3p": {"electrons_per_atom": 4.9, "centre_eV": -1.94, "lower_mark_eV": -3.6, "upper_mark_eV": -0.8}}, "shares_within_0.3_eV_of_the_valence_band_top_percent": {"S 3p": 80, "Bi 6s": 14, "Ho 5d": 4, "the rest": 2}, "shares_within_0.3_eV_of_the_conduction_band_bottom_percent": {"Bi 6p": 60, "S 3p": 15, "Ho 5d": 1, "the rest": 24}, "shares_of_the_highest_filled_state_percent": {"S 3p": 85, "Bi 6s": 13, "the rest": 2}, "shares_of_the_lowest_empty_state_percent": {"Bi 6p": 60, "S 3p": 12, "the rest": 28}}, "ground_state": {"method": "r²SCAN", "program": "our DFT code", "energy_above_hull_meV_per_atom": 2, "magnetic_order_without_4f_moments": "none"}, "notes_on_the_results": {"notes": ["Part of Ho 5d lies far down, among the s bands, which pull its lower mark down to −11.8 eV, and can pull its centre too, which comes out at −3.56 eV, so neither is given as a value.", "Part of Bi 6p lies far down, among the s bands, which pull its lower mark down to −11.9 eV, and can pull its centre too, which comes out at −4.31 eV, so neither is given as a value.", "The remaining notes are on the crystal's structure and ground state.", "The ground state's band edges weren't searched for again with spin–orbit coupling, so its gap with that may be too wide."]}, "run_times": {"this_property": ["Our DFT code, r²SCAN single point with density of states (8 atoms, 112 k-points, 1,134-point k-mesh for the density of states): 19 s on 16 vCPUs (Intel Xeon)."]}}